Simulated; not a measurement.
{"formula": "K3Sc2NpSe6", "space_group": "C2/m", "property": "Mössbauer parameters", "of": {"nucleus": "237Np"}, "method": {"name": "r²SCAN+rVV10", "program": "dft", "known_error": "In our tests its isomer shifts missed 6 measured ones by 6 mm/s on average, of a range of 92."}, "notes": ["The parameters are for atoms at rest. They are calculated with harder PAW data than usual. Velocities are for the γ ray of 59.54 keV. The coupling is eQVzz, for the ground level's tabulated quadrupole moment Q of +3886 mb (Stone, IAEA, INDC(NDS)-0833, 2021).", "The isomer shift is against NpAl₂, from the density at the nucleus by a straight line that is fitted to the measured shifts of 6 sites. So few sites, of which only one is in a metal, make the known error itself unsure. The one of Np(VI) was missed by 16 mm/s when it was left out of the fit. We haven't compared this nucleus's calculated couplings with measured ones.", "Spin–orbit coupling is left out, which can move the gradients at and beside Np. In our tests it moved some heavy elements' by next to nothing, and Bi's in Bi₂Se₃ by over half.", "The gradients are those of the magnetic state, whose order, uneven filling of the orbitals or slight distortion can give a site a gradient or an asymmetry that the structure's symmetry forbids.", "The remaining notes are on the crystal's structure and ground state.", "A partly filled 5f shell has several states in r²SCAN, and a calculation can end in one that is up to 0.1 eV per atom above the lowest, with another gap and another ranking of the magnetic orders.", "The ground state's moments on neptunium are the spins alone, without the orbital moments that spin–orbit coupling brings. The real moments on neptunium, and their order, may be quite different, or they may vanish.", "r²SCAN puts the filled 5f levels of neptunium too high and the empty ones too low, so the real gap may be much wider than r²SCAN's.", "r²SCAN+rVV10 can choose the wrong magnetic order, or give one to a crystal that really has none."], "caution": "The crystal's structure or ground state is in some doubt; see the notes after the results.", "structure": {"cell": {"a": 7.08, "b": 12.263, "c": 7.895, "beta": 107.45}, "sites": [["K", "2a", 0, 0, 0], ["K", "4g", 0, 0.3375, 0], ["Sc", "4h", 0, 0.1671, 0.5], ["Np", "2d", 0, 0.5, 0.5], ["Se", "4i", 0.2155, 0, 0.701], ["Se", "8j", 0.2435, 0.3243, 0.7023]], "relaxed_in": "r²SCAN+rVV10", "starting_structure": "a calculated one from the Alexandria database"}, "values": {"sites": {"Np": {"isomer_shift_mm_per_s": 22, "quadrupole_coupling_mm_per_s": null}}}, "ground_state": {"method": "r²SCAN+rVV10", "program": "dft", "energy_above_hull_meV_per_atom": null, "magnetic_order": "ferromagnetic", "kind_of_order_is_decided_in_this_method": false}, "notes_on_the_results": {"notes": ["At Np the calculation gives a quadrupole coupling eQVzz of +23.49 mm/s, from Vzz = +12.0 at 55° to its shortest bond (to Se) and η = 0.20, with Vzz in 10²¹ V/m².", "No quadrupole coupling is given as a value, since the f shell may be partly filled, and this calculation can't be relied on for which of its orbitals are filled.", "No hyperfine field is given, since at Np it usually comes mostly from the 5f electrons' orbital moment, which needs spin–orbit coupling.", "The remaining notes are on the crystal's structure and ground state.", "The magnetic order is undecided, since the lowest states are too close to rank with confidence. The spins lie 7.1 Å or more apart and hardly couple, so they would be paramagnetic at all but the lowest temperatures.", "The gap depends on the order: in r²SCAN+rVV10 and on the same k-points, another state, with opposed spins and no net moment, has a gap that is 0.16 eV wider.", "The f electrons can settle in several states here, and a plain start needn't reach the lowest. So after a first relaxation and search of the magnetic orders, the DFT code searched for it, on coarse settings and with no symmetry imposed. The r²SCAN+rVV10 structure and order were then found again, starting from that search's orbitals, which may have less symmetry than the structure that is given. A lower state may still exist, as in a larger cell. The crystal isn't compared with competing phases, since their orbitals weren't searched in that way. The ground state wasn't run with spin–orbit coupling, since such a run can't be started from chosen orbitals here."]}, "run_times": {"this_property": ["r²SCAN+rVV10 single point with electric field gradients (12 atoms, 144 k-points, spin-polarised, 800 eV cutoff): 9.2 min on 16 vCPUs (Intel Xeon)."]}}